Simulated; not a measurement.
{"formula": "Fe2Al", "space_group": "Cmcm", "property": "magnetocrystalline anisotropy and orbital moments", "method": {"name": "r²SCAN with spin–orbit coupling, in the projected form, by second variation, summed by tetrahedra", "program": "dft", "known_error": "On 20 ferromagnetic metals in our tests, given their measured structures and orders, it had the measured easy direction for 16 and the anisotropy constant within a factor of two for 10, but another order can reverse its sign. r²SCAN has no unique form for spins that can tilt. On 60 random magnets with small cells, in the DFT code but with smearing, older PAW data and coarser k-meshes, the spin–orbit part in its multicollinear form, which we trust less, differed from the projected form's by a median of 21%, and had the other sign for 6. In the projected form, second variation came within 10% of self-consistent runs for 56 of the 58 of those that had both."}, "notes": ["These values belong to the calculated collinear order, which may well not be the real one, and another order would have others.", "The anisotropy field is 2K/M, the magnetic hardness is √(K/μ₀M²), and the bound on the energy product is for a coercivity as large as that field.", "The anisotropy is for 0 K, and includes the dipolar energy. We haven't tested the orbital moments against measurements.", "An element's sites are numbered as they come in the structure.", "The remaining notes are on the crystal's structure and ground state.", "r²SCAN puts the magnetic metals Cr, Fe and Co too low in energy beside many of their compounds, so one that has been made can seem unstable, most of all where that element is among its competing phases.", "r²SCAN can give a metal moments that are too large, or that the real one lacks, and can choose the wrong order."], "structure": {"cell": {"a": 3.169, "b": 11.733, "c": 4.011}, "sites": [["Fe", "4c", 0, 0.0779, 0.25], ["Fe", "4c", 0, 0.7402, 0.25], ["Al", "4c", 0, 0.4084, 0.25]], "relaxed_in": "r²SCAN", "starting_structure": "a calculated one from the Alexandria database"}, "values": {"anisotropy_constant_MJ_per_m3": 0.38, "anisotropy_energy_meV_per_magnetic_atom": 0.045, "easy_axis": "a", "hard_axis": "c", "direction_is_clear_of_the_k_point_error": true, "anisotropy_field_T": 0.61, "magnetic_hardness_parameter": 0.44, "bound_on_the_energy_product_kJ_per_m3": 467, "spin_magnetisation_T": 1.57, "orbital_moments_μB": {"spins along a": {"Fe1": 0.07, "Fe2": 0.057, "Al": -0.002}, "spins along b": {"Fe1": 0.064, "Fe2": 0.057, "Al": -0.002}}}, "ground_state": {"method": "r²SCAN", "program": "dft", "energy_above_hull_meV_per_atom": 44, "magnetic_order": "ferromagnetic"}, "notes_on_the_results": {"notes": ["Spin–orbit coupling is added to the collinear state by second variation. In r²SCAN the spin moments within atomic spheres are Fe1 2.58, Fe2 2.75, Al −0.11 μB.", "The easiest direction is a. Spins along b cost 0.045 meV per magnetic atom more, and along c, the hardest, 0.139. The barrier between the first two is K = 0.382 MJ/m³, to within about 0.027 from the k-points and how they are summed.", "In meV per magnetic atom, the energy along b less that along a is made of +0.040 from spin–orbit coupling in second variation with smearing, −0.003 from removing the smearing and +0.007 from the dipolar fields between the atoms (without a sample's shape). Half the change in each element's spin–orbit energy is Fe +0.041, Al −0.001. That splits what two elements cause together equally between them, and would add up to the first part if second order were exact.", "Orbital moments are means over a site's atoms, projected on orthogonalised (Löwdin) atomic orbitals, in second variation, and positive where parallel to the atom's spin.", "The dipolar part is summed over the spin density of the run without spin–orbit coupling. It leaves out each atom's field on itself, taking an atom to be all the points that lie nearest to it. With touching spheres as the atoms, it would be +0.0077 meV per magnetic atom, in place of +0.0075.", "In its projected form, r²SCAN sees the spin density only along the direction that is being tested, so a tilt of the spins away from that direction has no exchange field.", "The finest k-mesh has 5,400 points. The directions' energies are summed on it by tetrahedra, which have no smearing but converge more slowly with the k-mesh. The density, the spin and orbital moments and the elements' shares have a Gaussian smearing of 0.1 eV. The PAW data and the cutoff, of 561 eV, are the defaults of the DFT code.", "The remaining notes are on the crystal's structure and ground state.", "The crystal lies 44 meV per atom above another structure of this formula, one from Alexandria in space group P-3m1."]}, "run_times": {"this_property": ["r²SCAN single point (6 atoms, 675 k-points, spin-polarised): 16 s on 4 vCPUs (Intel Xeon).", "NumPy and SciPy, dipolar sum over the spin density: 2 s on 4 vCPUs (Intel Xeon).", "r²SCAN single point with force-theorem magnetic anisotropy, continued from the converged state (6 atoms, 675 k-points, 5,400-point k-mesh for the non-self-consistent bands, spin-polarised): 2.2 min on 4 vCPUs (Intel Xeon).", "Together these used 10 vCPU-minutes."]}}